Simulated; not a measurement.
{"material": "amorphous Hf₀.₆Be₀.₄O₁.₆ on 4H-SiC", "family": "amorphous insulators on GaN and silicon carbide", "design": {"channel": "4H-SiC", "host": "Hf", "guest": "Be", "share": 0.4, "nitrogen": 0}, "what": "one periodic stack of amorphous Hf₀.₆Be₀.₄O₁.₆ and 4H-SiC(0001), with two interfaces", "formula": "Be16Hf24C120H24O76Si120", "method": "Quenched from the melt with the learned potential PET-MAD, and partly relaxed in r²SCAN with the channel's inner planes held. The barriers use this stack's line-up, HSE06 edges for the channel, and dielectric-dependent PBE0 edges for the vibrating glass. The channel is two mirrored halves, whose backs are capped with hydrogen and face each other across a gap.", "check_against_measurements": {"summary": "Barriers for holes were compared with 18 photoemission values from three groups, mostly of simple oxides on GaN. A change of insulator within one group's values was 0.63 eV off, against 1.03 eV for predicting no change, but among the metal oxides alone it was hardly better than predicting no change. Barriers for electrons failed the same check (1.6 eV off, no better than no change), and oxynitrides, the interface's own dipole and the other properties are unchecked.", "properties": {"barrier for holes": {"bar": "missed, with an error in a change of 0.63 eV, where 0.5 was allowed and predicting no change gives 1.03", "least_change_taken_as_resolved": "0.65 eV"}}, "failed": {"barrier for electrons": "an error in a change of 1.63 eV, against a bar of 0.50 and 1.60 for predicting no change"}}, "known_limit": "Against 12 measured cases on GaN and SiC, ten of this method's conduction edges were within about 0.8 eV, as often high as low. MgO's was about 3 eV too low, and that of an oxide of Al and Ti 1.5 eV too high. So a change in the barrier for electrons between insulators was no better than predicting none.", "caveats": ["By our own rule, a cell is partly crystallised if its cations' strongest Bragg peak is over half a perfect crystal's. Glassy ones have 0.15 to 0.4 of it, and some lie between.", "The hybrid's gaps of these glasses can miss those of real films by about 2 eV either way. Silica's is 9.9 eV against a measured 8.9 (Afanas'ev and Stesmans, 2000), and MgO's barriers on GaN are 2.3 eV for holes and 0.1 for electrons, against a measured 1.2 and 2.8 (Supardan and colleagues, 2019)."], "against_photoemission": "This very pair wasn't compared. In the check's HfO₂ on 4H-SiC, the insulator's conduction edge over the channel's valence edge is 0.23 eV above one group's measured value, and the barrier for holes is 0.57 eV above one group's measured value. This design may miss by another amount.", "quench_ps": 13.8, "partly_crystallised": false, "strongest_bragg_peak_of_the_cations": 0.219, "barriers_ev": {"electrons": 0.593, "holes": 2.59}, "r2scan_gap_at_one_k_point_ev": 2.665, "largest_force_left_ev_angstrom": 0.106, "structure_from_learned_potential": {"lattice_angstrom": [[9.228, 5.328, 0.0], [-9.228, 5.328, 0.0], [0.0, 0.0, 43.226]], "sites_fractional": [["Si", 0.0034, 0.5017, 0.6326], ["Si", 0.1703, 0.8357, 0.6337], ["Si", 0.0016, 0.0046, 0.6355], ["Si", 0.1696, 0.3371, 0.6317], ["Si", 0.335, 0.6639, 0.6343], ["Si", 0.3311, 0.1649, 0.6368], ["Si", 0.5051, 0.5046, 0.634], ["Si", 0.6705, 0.8381, 0.6342], ["Si", 0.5014, 0.9993, 0.637], ["Si", 0.6738, 0.3349, 0.6349], ["Si", 0.8404, 0.6703, 0.6343], ["Si", 0.8357, 0.1706, 0.6311], ["C", 0.1703, 0.668, 0.6196], ["C", 0.3367, 0.0028, 0.6207], ["C", 0.1682, 0.1675, 0.62], ["C", 0.3386, 0.5018, 0.6186], ["C", 0.5009, 0.8334, 0.6202], ["C", 0.5024, 0.3333, 0.6222], ["C", 0.6725, 0.6708, 0.6199], ["C", 0.8364, 0.0027, 0.6196], ["C", 0.666, 0.1668, 0.6196], ["C", 0.8363, 0.5023, 0.619], ["C", 0.0033, 0.8384, 0.6202], ["C", 0.0028, 0.3366, 0.6176], ["Si", 0.1675, 0.667, 0.5757], ["Si", 0.3343, 0.0009, 0.5766], ["Si", 0.1669, 0.166, 0.5761], ["Si", 0.3346, 0.5007, 0.5754], ["Si", 0.4998, 0.8334, 0.5763], ["Si", 0.5001, 0.3328, 0.5768], ["Si", 0.6676, 0.6674, 0.576], ["Si", 0.8339, 1.0, 0.5757], ["Si", 0.6657, 0.1665, 0.5759], ["Si", 0.8334, 0.5002, 0.5756], ["Si", 0.0004, 0.8345, 0.5761], ["Si", 0.0004, 0.3341, 0.5748], ["C", 0.1667, 0.5, 0.5613], ["C", 0.3333, 0.8333, 0.5613], ["C", 0.1667, 1.0, 0.5613], ["C", 0.3333, 0.3333, 0.5613], ["C", 0.5, 0.6667, 0.5613], ["C", 0.5, 0.1667, 0.5613], ["C", 0.6667, 0.5, 0.5613], ["C", 0.8333, 0.8333, 0.5613], ["C", 0.6667, 1.0, 0.5613], ["C", 0.8333, 0.3333, 0.5613], ["C", 0.0, 0.6667, 0.5613], ["C", 0.0, 0.1667, 0.5613], ["Si", 0.1667, 0.5, 0.5175], ["Si", 0.3333, 0.8333, 0.5175], ["Si", 0.1667, 1.0, 0.5175], ["Si", 0.3333, 0.3333, 0.5175], ["Si", 0.5, 0.6667, 0.5175], ["Si", 0.5, 0.1667, 0.5175], ["Si", 0.6667, 0.5, 0.5175], ["Si", 0.8333, 0.8333, 0.5175], ["Si", 0.6667, 1.0, 0.5175], ["Si", 0.8333, 0.3333, 0.5175], ["Si", 0.0, 0.6667, 0.5175], ["Si", 0.0, 0.1667, 0.5175], ["C", 0.1667, 0.6667, 0.5029], ["C", 0.3333, 0.0, 0.5029], ["C", 0.1667, 0.1667, 0.5029], ["C", 0.3333, 0.5, 0.5029], ["C", 0.5, 0.8333, 0.5029], ["C", 0.5, 0.3333, 0.5029], ["C", 0.6667, 0.6667, 0.5029], ["C", 0.8333, 0.0, 0.5029], ["C", 0.6667, 0.1667, 0.5029], ["C", 0.8333, 0.5, 0.5029], ["C", 0.0, 0.8333, 0.5029], ["C", 0.0, 0.3333, 0.5029], ["Si", 0.1667, 0.6667, 0.4592], ["Si", 0.3333, 0.0, 0.4592], ["Si", 0.1667, 0.1667, 0.4592], ["Si", 0.3333, 0.5, 0.4592], ["Si", 0.5, 0.8333, 0.4592], ["Si", 0.5, 0.3333, 0.4592], ["Si", 0.6667, 0.6667, 0.4592], ["Si", 0.8333, 0.0, 0.4592], ["Si", 0.6667, 0.1667, 0.4592], ["Si", 0.8333, 0.5, 0.4592], ["Si", 0.0, 0.8333, 0.4592], ["Si", 0.0, 0.3333, 0.4592], ["C", 1.0, 0.5, 0.4448], ["C", 0.1667, 0.8333, 0.4448], ["C", 0.0, 0.0, 0.4448], ["C", 0.1667, 0.3333, 0.4448], ["C", 0.3333, 0.6667, 0.4448], ["C", 0.3333, 0.1667, 0.4448], ["C", 0.5, 0.5, 0.4448], ["C", 0.6667, 0.8333, 0.4448], ["C", 0.5, 1.0, 0.4448], ["C", 0.6667, 0.3333, 0.4448], ["C", 0.8333, 0.6667, 0.4448], ["C", 0.8333, 0.1667, 0.4448], ["Si", 1.0, 0.5, 0.401], ["Si", 0.1667, 0.8333, 0.401], ["Si", 0.0, 0.0, 0.401], ["Si", 0.1667, 0.3333, 0.401], ["Si", 0.3333, 0.6667, 0.401], ["Si", 0.3333, 0.1667, 0.401], ["Si", 0.5, 0.5, 0.401], ["Si", 0.6667, 0.8333, 0.401], ["Si", 0.5, 1.0, 0.401], ["Si", 0.6667, 0.3333, 0.401], ["Si", 0.8333, 0.6667, 0.401], ["Si", 0.8333, 0.1667, 0.401], ["C", 0.1667, 0.6667, 0.3864], ["C", 0.3333, 0.0, 0.3864], ["C", 0.1667, 0.1667, 0.3864], ["C", 0.3333, 0.5, 0.3864], ["C", 0.5, 0.8333, 0.3864], ["C", 0.5, 0.3333, 0.3864], ["C", 0.6667, 0.6667, 0.3864], ["C", 0.8333, 0.0, 0.3864], ["C", 0.6667, 0.1667, 0.3864], ["C", 0.8333, 0.5, 0.3864], ["C", 0.0, 0.8333, 0.3864], ["C", 0.0, 0.3333, 0.3864], ["H", 0.1667, 0.6667, 0.3616], ["H", 0.3333, 0.0, 0.3616], ["H", 0.1667, 0.1667, 0.3616], ["H", 0.3333, 0.5, 0.3616], ["H", 0.5, 0.8333, 0.3616], ["H", 0.5, 0.3333, 0.3616], ["H", 0.6667, 0.6667, 0.3616], ["H", 0.8333, 0.0, 0.3616], ["H", 0.6667, 0.1667, 0.3616], ["H", 0.8333, 0.5, 0.3616], ["H", 0.0, 0.8333, 0.3616], ["H", 0.0, 0.3333, 0.3616], ["Si", 0.0039, 0.5013, 0.0004], ["Si", 0.1637, 0.8322, 0.9993], ["Si", 1.0, 0.007, 0.998], ["Si", 0.1683, 0.3341, 0.9984], ["Si", 0.3324, 0.6668, 0.9993], ["Si", 0.3346, 0.1701, 0.9998], ["Si", 0.5068, 0.5078, 0.9979], ["Si", 0.6715, 0.837, 0.999], ["Si", 0.5003, 0.0049, 0.0008], ["Si", 0.669, 0.3362, 0.0004], ["Si", 0.8332, 0.67, 0.9994], ["Si", 0.8288, 0.1671, 0.0002], ["C", 0.1679, 0.6685, 0.015], ["C", 0.3309, 0.0009, 0.0141], ["C", 0.1689, 0.1702, 0.0138], ["C", 0.3355, 0.5012, 0.0127], ["C", 0.5005, 0.8355, 0.0132], ["C", 0.5017, 0.338, 0.0137], ["C", 0.6686, 0.6689, 0.0148], ["C", 0.834, 0.0034, 0.0146], ["C", 0.6649, 0.1693, 0.0157], ["C", 0.8367, 0.5036, 0.0138], ["C", 0.9997, 0.8372, 0.0131], ["C", 0.0018, 0.3338, 0.0138], ["Si", 0.167, 0.6671, 0.0583], ["Si", 0.3325, 0.0, 0.0581], ["Si", 0.1669, 0.1674, 0.0577], ["Si", 0.3338, 0.5, 0.0574], ["Si", 0.5002, 0.8337, 0.0576], ["Si", 0.5002, 0.3345, 0.0578], ["Si", 0.667, 0.6668, 0.0581], ["Si", 0.8335, 0.0003, 0.0579], ["Si", 0.6662, 0.1669, 0.0587], ["Si", 0.834, 0.5008, 0.058], ["Si", 0.9997, 0.8342, 0.0575], ["Si", 0.0007, 0.3332, 0.0578], ["C", 0.1667, 0.5, 0.0727], ["C", 0.3333, 0.8333, 0.0727], ["C", 0.1667, 1.0, 0.0727], ["C", 0.3333, 0.3333, 0.0727], ["C", 0.5, 0.6667, 0.0727], ["C", 0.5, 0.1667, 0.0727], ["C", 0.6667, 0.5, 0.0727], ["C", 0.8333, 0.8333, 0.0727], ["C", 0.6667, 1.0, 0.0727], ["C", 0.8333, 0.3333, 0.0727], ["C", 0.0, 0.6667, 0.0727], ["C", 0.0, 0.1667, 0.0727], ["Si", 0.1667, 0.5, 0.1165], ["Si", 0.3333, 0.8333, 0.1165], ["Si", 0.1667, 1.0, 0.1165], ["Si", 0.3333, 0.3333, 0.1165], ["Si", 0.5, 0.6667, 0.1165], ["Si", 0.5, 0.1667, 0.1165], ["Si", 0.6667, 0.5, 0.1165], ["Si", 0.8333, 0.8333, 0.1165], ["Si", 0.6667, 1.0, 0.1165], ["Si", 0.8333, 0.3333, 0.1165], ["Si", 0.0, 0.6667, 0.1165], ["Si", 0.0, 0.1667, 0.1165], ["C", 0.1667, 0.6667, 0.1311], ["C", 0.3333, 0.0, 0.1311], ["C", 0.1667, 0.1667, 0.1311], ["C", 0.3333, 0.5, 0.1311], ["C", 0.5, 0.8333, 0.1311], ["C", 0.5, 0.3333, 0.1311], ["C", 0.6667, 0.6667, 0.1311], ["C", 0.8333, 0.0, 0.1311], ["C", 0.6667, 0.1667, 0.1311], ["C", 0.8333, 0.5, 0.1311], ["C", 0.0, 0.8333, 0.1311], ["C", 0.0, 0.3333, 0.1311], ["Si", 0.1667, 0.6667, 0.1748], ["Si", 0.3333, 0.0, 0.1748], ["Si", 0.1667, 0.1667, 0.1748], ["Si", 0.3333, 0.5, 0.1748], ["Si", 0.5, 0.8333, 0.1748], ["Si", 0.5, 0.3333, 0.1748], ["Si", 0.6667, 0.6667, 0.1748], ["Si", 0.8333, 0.0, 0.1748], ["Si", 0.6667, 0.1667, 0.1748], ["Si", 0.8333, 0.5, 0.1748], ["Si", 0.0, 0.8333, 0.1748], ["Si", 0.0, 0.3333, 0.1748], ["C", 1.0, 0.5, 0.1892], ["C", 0.1667, 0.8333, 0.1892], ["C", 0.0, 0.0, 0.1892], ["C", 0.1667, 0.3333, 0.1892], ["C", 0.3333, 0.6667, 0.1892], ["C", 0.3333, 0.1667, 0.1892], ["C", 0.5, 0.5, 0.1892], ["C", 0.6667, 0.8333, 0.1892], ["C", 0.5, 1.0, 0.1892], ["C", 0.6667, 0.3333, 0.1892], ["C", 0.8333, 0.6667, 0.1892], ["C", 0.8333, 0.1667, 0.1892], ["Si", 1.0, 0.5, 0.233], ["Si", 0.1667, 0.8333, 0.233], ["Si", 0.0, 0.0, 0.233], ["Si", 0.1667, 0.3333, 0.233], ["Si", 0.3333, 0.6667, 0.233], ["Si", 0.3333, 0.1667, 0.233], ["Si", 0.5, 0.5, 0.233], ["Si", 0.6667, 0.8333, 0.233], ["Si", 0.5, 1.0, 0.233], ["Si", 0.6667, 0.3333, 0.233], ["Si", 0.8333, 0.6667, 0.233], ["Si", 0.8333, 0.1667, 0.233], ["C", 0.1667, 0.6667, 0.2476], ["C", 0.3333, 0.0, 0.2476], ["C", 0.1667, 0.1667, 0.2476], ["C", 0.3333, 0.5, 0.2476], ["C", 0.5, 0.8333, 0.2476], ["C", 0.5, 0.3333, 0.2476], ["C", 0.6667, 0.6667, 0.2476], ["C", 0.8333, 0.0, 0.2476], ["C", 0.6667, 0.1667, 0.2476], ["C", 0.8333, 0.5, 0.2476], ["C", 0.0, 0.8333, 0.2476], ["C", 0.0, 0.3333, 0.2476], ["H", 0.1667, 0.6667, 0.2723], ["H", 0.3333, 0.0, 0.2723], ["H", 0.1667, 0.1667, 0.2723], ["H", 0.3333, 0.5, 0.2723], ["H", 0.5, 0.8333, 0.2723], ["H", 0.5, 0.3333, 0.2723], ["H", 0.6667, 0.6667, 0.2723], ["H", 0.8333, 0.0, 0.2723], ["H", 0.6667, 0.1667, 0.2723], ["H", 0.8333, 0.5, 0.2723], ["H", 0.0, 0.8333, 0.2723], ["H", 0.0, 0.3333, 0.2723], ["O", 0.2555, 0.8654, 0.7872], ["Hf", 0.6786, 0.5072, 0.7003], ["Hf", 0.9173, 0.4257, 0.7567], ["Hf", 0.1795, 0.0025, 0.8865], ["Hf", 0.4819, 0.3269, 0.8358], ["O", 0.1622, 0.8264, 0.6712], ["O", 0.8521, 0.5322, 0.7239], ["O", 0.985, 0.5941, 0.7822], ["O", 0.8109, 0.0303, 0.799], ["O", 0.8983, 0.956, 0.7374], ["O", 0.1699, 0.3498, 0.6687], ["Hf", 0.6509, 0.9062, 0.8341], ["O", 0.3182, 0.6599, 0.9612], ["O", 0.1952, 0.8632, 0.8504], ["Hf", 0.3877, 0.9897, 0.8304], ["Be", 0.1575, 0.9269, 0.7645], ["Be", 0.6779, 0.1893, 0.8679], ["O", 0.1268, 0.5824, 0.729], ["O", 0.2557, 0.0983, 0.7531], ["Hf", 0.4689, 0.2176, 0.7616], ["O", 0.5016, 0.8425, 0.909], ["O", 0.8263, 0.6678, 0.9605], ["O", 0.5021, 0.9935, 0.6739], ["O", 0.5587, 0.025, 0.8585], ["O", 0.9649, 0.2138, 0.9186], ["Be", 0.8628, 0.3383, 0.6842], ["O", 0.3672, 0.5328, 0.7311], ["O", 0.8137, 0.5765, 0.8968], ["O", 0.6516, 0.3205, 0.8583], ["O", 0.0558, 0.2194, 0.8294], ["O", 0.1728, 0.669, 0.9122], ["Hf", 0.386, 0.7685, 0.7712], ["O", 0.577, 0.758, 0.7758], ["Hf", 0.1503, 0.4402, 0.8244], ["O", 0.4902, 0.0785, 0.7346], ["O", 0.5075, 0.7221, 0.8576], ["O", 0.5316, 0.535, 0.9598], ["O", 0.0112, 0.8216, 0.9059], ["O", 0.9975, 0.4929, 0.6711], ["O", 0.6095, 0.5451, 0.8434], ["Be", 0.0594, 0.1604, 0.9398], ["O", 0.4876, 0.0128, 0.9624], ["Hf", 0.5321, 0.5519, 0.7629], ["Be", 0.5083, 0.7058, 0.8973], ["Be", 0.312, 0.247, 0.9327], ["O", 0.73, 0.6367, 0.7847], ["O", 0.496, 0.9076, 0.8058], ["O", 0.8064, 0.1667, 0.9639], ["Hf", 0.8254, 0.8622, 0.7777], ["O", 0.0565, 0.5514, 0.8392], ["O", 0.6728, 0.1502, 0.9085], ["Hf", 0.1714, 0.4298, 0.709], ["Hf", 0.8702, 0.4642, 0.8663], ["O", 0.6731, 0.8462, 0.6722], ["O", 0.7085, 0.2769, 0.7618], ["Be", 0.2917, 0.4359, 0.8793], ["O", 0.9971, 0.0146, 0.6745], ["O", 0.9368, 0.3144, 0.7169], ["O", 0.6553, 0.6636, 0.7236], ["O", 0.0135, 0.5055, 0.9621], ["Be", 0.6179, 0.9852, 0.8936], ["Hf", 0.0587, 0.7364, 0.8144], ["Be", 0.5166, 0.9818, 0.7095], ["Hf", 0.3406, 0.8322, 0.9347], ["O", 0.3462, 0.1788, 0.9614], ["O", 0.9936, 0.9834, 0.8678], ["O", 0.5227, 0.5234, 0.6722], ["O", 0.4512, 0.3786, 0.7913], ["O", 0.1111, 0.2163, 0.7205], ["O", 0.334, 0.6431, 0.6725], ["O", 0.7699, 0.8063, 0.8304], ["Hf", 0.9664, 0.1605, 0.873], ["O", 0.8514, 0.6629, 0.6726], ["O", 0.3447, 0.4334, 0.846], ["O", 0.4433, 0.8181, 0.7257], ["O", 0.6968, 0.0496, 0.7233], ["O", 0.7539, 0.9777, 0.8768], ["O", 0.7049, 0.3492, 0.6735], ["Hf", 0.9693, 0.6401, 0.9311], ["O", 0.3488, 0.0093, 0.9114], ["O", 0.3357, 0.1407, 0.8551], ["O", 0.6813, 0.826, 0.9623], ["O", 0.3082, 0.1507, 0.6749], ["Be", 0.681, 0.6955, 0.9477], ["O", 0.0001, 0.3357, 0.7874], ["Hf", 0.1642, 0.0621, 0.7089], ["O", 0.1566, 0.8129, 0.9612], ["Be", 0.4895, 0.5809, 0.8466], ["O", 0.5347, 0.3889, 0.7338], ["O", 0.4635, 0.3371, 0.9155], ["O", 0.1329, 0.3924, 0.878], ["Be", 0.4975, 0.5002, 0.9237], ["O", 0.1682, 0.331, 0.959], ["Be", 0.9435, 0.1837, 0.8028], ["Hf", 0.5114, 0.7057, 0.7001], ["O", 0.8433, 0.1896, 0.6686], ["O", 0.1756, 0.1667, 0.9119], ["Be", 0.8151, 0.1906, 0.9305], ["O", 0.0081, 0.0307, 0.9612], ["O", 0.2902, 0.5825, 0.794], ["O", 0.3714, 0.5305, 0.9074], ["O", 0.8437, 0.2533, 0.8583], ["Be", 0.7401, 0.646, 0.8217], ["Hf", 0.0424, 0.6823, 0.7036], ["Hf", 0.887, 0.0935, 0.7072], ["O", 0.6452, 0.6819, 0.9092], ["Be", 0.653, 0.1392, 0.7426], ["O", 0.9389, 0.4443, 0.9084], ["Hf", 0.1317, 0.4646, 0.9257], ["Hf", 0.5254, 0.1938, 0.9331], ["O", 0.0201, 0.8795, 0.7888], ["Hf", 0.8262, 0.7637, 0.8788], ["O", 0.4854, 0.1718, 0.8064], ["O", 0.6654, 0.3313, 0.9626], ["O", 0.1041, 0.8601, 0.7293], ["O", 0.8784, 0.6548, 0.8418]]}, "structure_after_r2scan": {"lattice_angstrom": [[9.228, 5.328, 0.0], [-9.228, 5.328, 0.0], [0.0, 0.0, 43.226]], "sites_fractional": [["Si", 0.0019, 0.4983, 0.6327], ["Si", 0.1682, 0.8327, 0.6342], ["Si", 0.9997, 0.0014, 0.6352], ["Si", 0.1682, 0.3341, 0.6317], ["Si", 0.3337, 0.6611, 0.6343], ["Si", 0.3292, 0.1614, 0.637], ["Si", 0.5031, 0.5012, 0.634], ["Si", 0.6689, 0.8351, 0.6343], ["Si", 0.4997, 0.9961, 0.6372], ["Si", 0.672, 0.3312, 0.6348], ["Si", 0.8384, 0.6668, 0.6344], ["Si", 0.8341, 0.1674, 0.6312], ["C", 0.1687, 0.6656, 0.62], ["C", 0.335, 0.9996, 0.621], ["C", 0.167, 0.165, 0.62], ["C", 0.337, 0.499, 0.6186], ["C", 0.4997, 0.831, 0.6204], ["C", 0.5008, 0.3304, 0.6225], ["C", 0.6709, 0.6679, 0.6201], ["C", 0.8346, 0.9999, 0.6196], ["C", 0.6645, 0.1636, 0.6197], ["C", 0.835, 0.4994, 0.6192], ["C", 0.0016, 0.8352, 0.6203], ["C", 0.0014, 0.3336, 0.6177], ["Si", 0.1673, 0.6665, 0.5759], ["Si", 0.3339, 0.0002, 0.5767], ["Si", 0.1667, 0.1656, 0.5761], ["Si", 0.3345, 0.5002, 0.5754], ["Si", 0.4996, 0.8329, 0.5764], ["Si", 0.4998, 0.3321, 0.5768], ["Si", 0.6675, 0.667, 0.5761], ["Si", 0.8336, 0.9996, 0.5757], ["Si", 0.6653, 0.1658, 0.576], ["Si", 0.8334, 0.4998, 0.5757], ["Si", 0.0001, 0.834, 0.5761], ["Si", 0.0002, 0.3337, 0.5749], ["C", 0.1667, 0.5, 0.5613], ["C", 0.3333, 0.8333, 0.5613], ["C", 0.1667, 1.0, 0.5613], ["C", 0.3333, 0.3333, 0.5613], ["C", 0.5, 0.6667, 0.5613], ["C", 0.5, 0.1667, 0.5613], ["C", 0.6667, 0.5, 0.5613], ["C", 0.8333, 0.8333, 0.5613], ["C", 0.6667, 1.0, 0.5613], ["C", 0.8333, 0.3333, 0.5613], ["C", 0.0, 0.6667, 0.5613], ["C", 0.0, 0.1667, 0.5613], ["Si", 0.1667, 0.5, 0.5175], ["Si", 0.3333, 0.8333, 0.5175], ["Si", 0.1667, 1.0, 0.5175], ["Si", 0.3333, 0.3333, 0.5175], ["Si", 0.5, 0.6667, 0.5175], ["Si", 0.5, 0.1667, 0.5175], ["Si", 0.6667, 0.5, 0.5175], ["Si", 0.8333, 0.8333, 0.5175], ["Si", 0.6667, 1.0, 0.5175], ["Si", 0.8333, 0.3333, 0.5175], ["Si", 0.0, 0.6667, 0.5175], ["Si", 0.0, 0.1667, 0.5175], ["C", 0.1667, 0.6667, 0.5029], ["C", 0.3333, 0.0, 0.5029], ["C", 0.1667, 0.1667, 0.5029], ["C", 0.3333, 0.5, 0.5029], ["C", 0.5, 0.8333, 0.5029], ["C", 0.5, 0.3333, 0.5029], ["C", 0.6667, 0.6667, 0.5029], ["C", 0.8333, 0.0, 0.5029], ["C", 0.6667, 0.1667, 0.5029], ["C", 0.8333, 0.5, 0.5029], ["C", 0.0, 0.8333, 0.5029], ["C", 0.0, 0.3333, 0.5029], ["Si", 0.1667, 0.6667, 0.4592], ["Si", 0.3333, 0.0, 0.4592], ["Si", 0.1667, 0.1667, 0.4592], ["Si", 0.3333, 0.5, 0.4592], ["Si", 0.5, 0.8333, 0.4592], ["Si", 0.5, 0.3333, 0.4592], ["Si", 0.6667, 0.6667, 0.4592], ["Si", 0.8333, 0.0, 0.4592], ["Si", 0.6667, 0.1667, 0.4592], ["Si", 0.8333, 0.5, 0.4592], ["Si", 0.0, 0.8333, 0.4592], ["Si", 0.0, 0.3333, 0.4592], ["C", 1.0, 0.5, 0.4448], ["C", 0.1667, 0.8333, 0.4448], ["C", 0.0, 0.0, 0.4448], ["C", 0.1667, 0.3333, 0.4448], ["C", 0.3333, 0.6667, 0.4448], ["C", 0.3333, 0.1667, 0.4448], ["C", 0.5, 0.5, 0.4448], ["C", 0.6667, 0.8333, 0.4448], ["C", 0.5, 1.0, 0.4448], ["C", 0.6667, 0.3333, 0.4448], ["C", 0.8333, 0.6667, 0.4448], ["C", 0.8333, 0.1667, 0.4448], ["Si", 1.0, 0.5, 0.401], ["Si", 0.1667, 0.8333, 0.401], ["Si", 0.0, 0.0, 0.401], ["Si", 0.1667, 0.3333, 0.401], ["Si", 0.3333, 0.6667, 0.401], ["Si", 0.3333, 0.1667, 0.401], ["Si", 0.5, 0.5, 0.401], ["Si", 0.6667, 0.8333, 0.401], ["Si", 0.5, 1.0, 0.401], ["Si", 0.6667, 0.3333, 0.401], ["Si", 0.8333, 0.6667, 0.401], ["Si", 0.8333, 0.1667, 0.401], ["C", 0.1667, 0.6667, 0.3864], ["C", 0.3333, 0.0, 0.3864], ["C", 0.1667, 0.1667, 0.3864], ["C", 0.3333, 0.5, 0.3864], ["C", 0.5, 0.8333, 0.3864], ["C", 0.5, 0.3333, 0.3864], ["C", 0.6667, 0.6667, 0.3864], ["C", 0.8333, 0.0, 0.3864], ["C", 0.6667, 0.1667, 0.3864], ["C", 0.8333, 0.5, 0.3864], ["C", 0.0, 0.8333, 0.3864], ["C", 0.0, 0.3333, 0.3864], ["H", 0.1667, 0.6667, 0.3616], ["H", 0.3333, 0.0, 0.3616], ["H", 0.1667, 0.1667, 0.3616], ["H", 0.3333, 0.5, 0.3616], ["H", 0.5, 0.8333, 0.3616], ["H", 0.5, 0.3333, 0.3616], ["H", 0.6667, 0.6667, 0.3616], ["H", 0.8333, 0.0, 0.3616], ["H", 0.6667, 0.1667, 0.3616], ["H", 0.8333, 0.5, 0.3616], ["H", 0.0, 0.8333, 0.3616], ["H", 0.0, 0.3333, 0.3616], ["Si", 0.0013, 0.4993, 0.0007], ["Si", 0.1609, 0.83, 0.9996], ["Si", 0.9975, 0.0047, 0.9984], ["Si", 0.165, 0.332, 0.9988], ["Si", 0.3304, 0.6653, 0.9998], ["Si", 0.332, 0.1679, 0.0001], ["Si", 0.5034, 0.5052, 0.9983], ["Si", 0.669, 0.8351, 0.9993], ["Si", 0.4977, 0.0025, 0.001], ["Si", 0.6659, 0.3336, 0.0006], ["Si", 0.8306, 0.6677, 0.9998], ["Si", 0.8261, 0.1648, 0.0004], ["C", 0.1656, 0.6667, 0.0151], ["C", 0.3286, 0.9991, 0.0141], ["C", 0.1666, 0.1683, 0.014], ["C", 0.3328, 0.4993, 0.0129], ["C", 0.4989, 0.8341, 0.0133], ["C", 0.4994, 0.3361, 0.0138], ["C", 0.6661, 0.667, 0.015], ["C", 0.8318, 0.0016, 0.0147], ["C", 0.6626, 0.1672, 0.0157], ["C", 0.834, 0.5013, 0.0138], ["C", 0.9973, 0.8353, 0.0132], ["C", 0.9989, 0.3318, 0.0139], ["Si", 0.1666, 0.6667, 0.0583], ["Si", 0.332, 0.9996, 0.0581], ["Si", 0.1665, 0.1671, 0.0578], ["Si", 0.3333, 0.4995, 0.0575], ["Si", 0.5, 0.8335, 0.0577], ["Si", 0.4998, 0.3342, 0.0578], ["Si", 0.6666, 0.6665, 0.0582], ["Si", 0.8331, 1.0, 0.0579], ["Si", 0.6656, 0.1664, 0.0587], ["Si", 0.8334, 0.5003, 0.058], ["Si", 0.9993, 0.8339, 0.0576], ["Si", 0.0001, 0.3328, 0.0579], ["C", 0.1667, 0.5, 0.0727], ["C", 0.3333, 0.8333, 0.0727], ["C", 0.1667, 1.0, 0.0727], ["C", 0.3333, 0.3333, 0.0727], ["C", 0.5, 0.6667, 0.0727], ["C", 0.5, 0.1667, 0.0727], ["C", 0.6667, 0.5, 0.0727], ["C", 0.8333, 0.8333, 0.0727], ["C", 0.6667, 1.0, 0.0727], ["C", 0.8333, 0.3333, 0.0727], ["C", 0.0, 0.6667, 0.0727], ["C", 0.0, 0.1667, 0.0727], ["Si", 0.1667, 0.5, 0.1165], ["Si", 0.3333, 0.8333, 0.1165], ["Si", 0.1667, 1.0, 0.1165], ["Si", 0.3333, 0.3333, 0.1165], ["Si", 0.5, 0.6667, 0.1165], ["Si", 0.5, 0.1667, 0.1165], ["Si", 0.6667, 0.5, 0.1165], ["Si", 0.8333, 0.8333, 0.1165], ["Si", 0.6667, 1.0, 0.1165], ["Si", 0.8333, 0.3333, 0.1165], ["Si", 0.0, 0.6667, 0.1165], ["Si", 0.0, 0.1667, 0.1165], ["C", 0.1667, 0.6667, 0.1311], ["C", 0.3333, 0.0, 0.1311], ["C", 0.1667, 0.1667, 0.1311], ["C", 0.3333, 0.5, 0.1311], ["C", 0.5, 0.8333, 0.1311], ["C", 0.5, 0.3333, 0.1311], ["C", 0.6667, 0.6667, 0.1311], ["C", 0.8333, 0.0, 0.1311], ["C", 0.6667, 0.1667, 0.1311], ["C", 0.8333, 0.5, 0.1311], ["C", 0.0, 0.8333, 0.1311], ["C", 0.0, 0.3333, 0.1311], ["Si", 0.1667, 0.6667, 0.1748], ["Si", 0.3333, 0.0, 0.1748], ["Si", 0.1667, 0.1667, 0.1748], ["Si", 0.3333, 0.5, 0.1748], ["Si", 0.5, 0.8333, 0.1748], ["Si", 0.5, 0.3333, 0.1748], ["Si", 0.6667, 0.6667, 0.1748], ["Si", 0.8333, 0.0, 0.1748], ["Si", 0.6667, 0.1667, 0.1748], ["Si", 0.8333, 0.5, 0.1748], ["Si", 0.0, 0.8333, 0.1748], ["Si", 0.0, 0.3333, 0.1748], ["C", 1.0, 0.5, 0.1892], ["C", 0.1667, 0.8333, 0.1892], ["C", 0.0, 0.0, 0.1892], ["C", 0.1667, 0.3333, 0.1892], ["C", 0.3333, 0.6667, 0.1892], ["C", 0.3333, 0.1667, 0.1892], ["C", 0.5, 0.5, 0.1892], ["C", 0.6667, 0.8333, 0.1892], ["C", 0.5, 1.0, 0.1892], ["C", 0.6667, 0.3333, 0.1892], ["C", 0.8333, 0.6667, 0.1892], ["C", 0.8333, 0.1667, 0.1892], ["Si", 1.0, 0.5, 0.233], ["Si", 0.1667, 0.8333, 0.233], ["Si", 0.0, 0.0, 0.233], ["Si", 0.1667, 0.3333, 0.233], ["Si", 0.3333, 0.6667, 0.233], ["Si", 0.3333, 0.1667, 0.233], ["Si", 0.5, 0.5, 0.233], ["Si", 0.6667, 0.8333, 0.233], ["Si", 0.5, 1.0, 0.233], ["Si", 0.6667, 0.3333, 0.233], ["Si", 0.8333, 0.6667, 0.233], ["Si", 0.8333, 0.1667, 0.233], ["C", 0.1667, 0.6667, 0.2476], ["C", 0.3333, 0.0, 0.2476], ["C", 0.1667, 0.1667, 0.2476], ["C", 0.3333, 0.5, 0.2476], ["C", 0.5, 0.8333, 0.2476], ["C", 0.5, 0.3333, 0.2476], ["C", 0.6667, 0.6667, 0.2476], ["C", 0.8333, 0.0, 0.2476], ["C", 0.6667, 0.1667, 0.2476], ["C", 0.8333, 0.5, 0.2476], ["C", 0.0, 0.8333, 0.2476], ["C", 0.0, 0.3333, 0.2476], ["H", 0.1667, 0.6667, 0.2723], ["H", 0.3333, 0.0, 0.2723], ["H", 0.1667, 0.1667, 0.2723], ["H", 0.3333, 0.5, 0.2723], ["H", 0.5, 0.8333, 0.2723], ["H", 0.5, 0.3333, 0.2723], ["H", 0.6667, 0.6667, 0.2723], ["H", 0.8333, 0.0, 0.2723], ["H", 0.6667, 0.1667, 0.2723], ["H", 0.8333, 0.5, 0.2723], ["H", 0.0, 0.8333, 0.2723], ["H", 0.0, 0.3333, 0.2723], ["O", 0.2463, 0.8554, 0.7871], ["Hf", 0.6745, 0.4991, 0.7001], ["Hf", 0.9099, 0.4151, 0.7568], ["Hf", 0.1722, 0.9958, 0.8867], ["Hf", 0.4733, 0.3165, 0.8357], ["O", 0.1566, 0.8226, 0.6718], ["O", 0.8468, 0.5232, 0.724], ["O", 0.9736, 0.5812, 0.7827], ["O", 0.8044, 0.0206, 0.799], ["O", 0.8948, 0.949, 0.737], ["O", 0.1682, 0.3453, 0.6688], ["Hf", 0.642, 0.8955, 0.8339], ["O", 0.3168, 0.6599, 0.9617], ["O", 0.1862, 0.8542, 0.8504], ["Hf", 0.3785, 0.979, 0.8302], ["Be", 0.1488, 0.9177, 0.7644], ["Be", 0.6703, 0.1816, 0.8677], ["O", 0.1232, 0.5759, 0.7296], ["O", 0.2491, 0.0887, 0.7529], ["Hf", 0.4619, 0.2075, 0.7617], ["O", 0.4932, 0.8348, 0.9087], ["O", 0.8213, 0.6629, 0.9609], ["O", 0.4993, 0.9894, 0.6742], ["O", 0.5508, 0.0177, 0.8583], ["O", 0.9565, 0.2038, 0.9188], ["Be", 0.8599, 0.3315, 0.6842], ["O", 0.3631, 0.5242, 0.7309], ["O", 0.8073, 0.5706, 0.897], ["O", 0.6433, 0.3123, 0.8588], ["O", 0.0477, 0.2101, 0.8297], ["O", 0.1661, 0.6627, 0.9128], ["Hf", 0.3771, 0.7574, 0.7707], ["O", 0.5679, 0.7466, 0.7761], ["Hf", 0.1415, 0.4304, 0.8245], ["O", 0.4826, 0.0631, 0.736], ["O", 0.5004, 0.7111, 0.8577], ["O", 0.5267, 0.5312, 0.9601], ["O", 0.005, 0.8145, 0.906], ["O", 0.9953, 0.487, 0.6715], ["O", 0.6015, 0.5351, 0.8426], ["Be", 0.0536, 0.1555, 0.9401], ["O", 0.4826, 0.0084, 0.9625], ["Hf", 0.5268, 0.5415, 0.7628], ["Be", 0.5007, 0.6982, 0.8972], ["Be", 0.3066, 0.2399, 0.9328], ["O", 0.7235, 0.6277, 0.7849], ["O", 0.4825, 0.8909, 0.8065], ["O", 0.802, 0.1634, 0.9642], ["Hf", 0.8177, 0.8529, 0.7771], ["O", 0.0485, 0.5422, 0.8394], ["O", 0.6662, 0.1414, 0.9085], ["Hf", 0.1671, 0.4222, 0.7089], ["Hf", 0.8627, 0.4567, 0.8667], ["O", 0.6713, 0.8414, 0.6725], ["O", 0.7015, 0.267, 0.7623], ["Be", 0.2831, 0.4264, 0.8798], ["O", 0.9934, 0.0085, 0.6742], ["O", 0.9329, 0.3076, 0.7171], ["O", 0.6524, 0.6558, 0.724], ["O", 0.0093, 0.5016, 0.9623], ["Be", 0.6087, 0.9772, 0.8931], ["Hf", 0.0498, 0.7268, 0.8143], ["Be", 0.5132, 0.973, 0.7096], ["Hf", 0.3342, 0.8273, 0.9349], ["O", 0.3421, 0.1748, 0.9617], ["O", 0.9852, 0.9759, 0.8683], ["O", 0.5194, 0.5177, 0.6723], ["O", 0.4437, 0.3681, 0.791], ["O", 0.107, 0.2087, 0.7204], ["O", 0.3325, 0.64, 0.6724], ["O", 0.7624, 0.7972, 0.8305], ["Hf", 0.9573, 0.1525, 0.8733], ["O", 0.8469, 0.6569, 0.6728], ["O", 0.3364, 0.4222, 0.8467], ["O", 0.4423, 0.8096, 0.7255], ["O", 0.6937, 0.0444, 0.7235], ["O", 0.7445, 0.9688, 0.8764], ["O", 0.7012, 0.3425, 0.6735], ["Hf", 0.9623, 0.6339, 0.9316], ["O", 0.341, 0.0041, 0.9117], ["O", 0.3264, 0.131, 0.8547], ["O", 0.6776, 0.8225, 0.9625], ["O", 0.3045, 0.1452, 0.6751], ["Be", 0.6736, 0.6902, 0.9482], ["O", 0.9922, 0.3252, 0.7876], ["Hf", 0.1574, 0.0511, 0.7084], ["O", 0.1522, 0.8094, 0.9614], ["Be", 0.4811, 0.5695, 0.8465], ["O", 0.532, 0.3792, 0.7337], ["O", 0.4568, 0.3324, 0.9157], ["O", 0.125, 0.3846, 0.8785], ["Be", 0.4902, 0.4945, 0.9241], ["O", 0.1617, 0.3268, 0.9593], ["Be", 0.9371, 0.1736, 0.803], ["Hf", 0.5089, 0.6971, 0.6996], ["O", 0.8407, 0.1842, 0.6687], ["O", 0.1704, 0.161, 0.9123], ["Be", 0.8074, 0.1809, 0.9306], ["O", 0.0042, 0.0267, 0.9616], ["O", 0.2808, 0.5735, 0.7942], ["O", 0.3636, 0.524, 0.9077], ["O", 0.8357, 0.2453, 0.8583], ["Be", 0.7332, 0.6384, 0.8217], ["Hf", 0.037, 0.6739, 0.7036], ["Hf", 0.8824, 0.086, 0.7067], ["O", 0.6382, 0.6748, 0.9095], ["Be", 0.6459, 0.128, 0.7435], ["O", 0.9311, 0.4369, 0.9087], ["Hf", 0.1253, 0.4597, 0.926], ["Hf", 0.5203, 0.1886, 0.9333], ["O", 0.0117, 0.8707, 0.7888], ["Hf", 0.8193, 0.7565, 0.8787], ["O", 0.4796, 0.162, 0.8064], ["O", 0.6591, 0.3258, 0.9626], ["O", 0.0952, 0.8494, 0.7297], ["O", 0.8706, 0.6468, 0.8418]]}, "definitions": "The barrier for holes is the channel's valence edge less the insulator's, and that for electrons is the insulator's conduction edge less the channel's. By our own rule, the glass's valence edge passes over one filled level for every 20 anions, which in oxides usually puts it 0.2 to 0.7 eV under the highest, and with nitrogen can put it further. Its conduction edge passes over up to as many empty levels that are spread over fewer than ten atoms.", "run_times": ["r²SCAN and HSE06 on the channel's crystal (8 atoms): 8 s on 16 vCPUs (Intel Xeon).", "melt, quench and vibrations of the glass with PET-MAD, 6 runs (112 atoms): 1,056 to 1,323 s each on 4 vCPUs (Intel Xeon).", "r²SCAN relaxation of the glass in the DFT code, 6 runs (112 atoms): 329 to 565 s each on 16 vCPUs (Intel Xeon).", "levels of the glass in the DFT code, once with HSE06 and twice with dielectric-dependent PBE0, 6 runs (112 atoms): 555 to 1,049 s each on 16 vCPUs (Intel Xeon).", "melt and quench of the insulator on the channel with PET-MAD, 10 runs (284 atoms): 1,128 to 2,516 s each on 16 vCPUs (AMD EPYC).", "r²SCAN relaxation of the stack in the DFT code, 10 runs (380 atoms): 295 to 687 s each on 16 vCPUs (Intel Xeon)."]}